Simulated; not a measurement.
{"formula": "Sr2ZnO2Br2", "space_group": "I4/mmm", "property": "band gap", "method": {"name": "HSE06, without phonons or spin–orbit coupling, but for the values that name the coupling", "program": "dft", "known_error": "In our tests on 31 oxides and halides of Zn, Cd, Ga, In, Ge, Sn or Sb, HSE06's gap was nearly always narrower than the measured one, by 0.55 eV on average."}, "notes": ["Coordinates of k are in the reciprocal axes of the conventional cell."], "caution": "The crystal's structure or ground state is in some doubt; see the notes after the results.", "structure": {"cell": {"a": 4.079, "c": 16.435}, "sites": [["Sr", "4e", 0, 0, 0.4015], ["Zn", "2a", 0, 0, 0], ["O", "4c", 0, 0.5, 0], ["Br", "4e", 0, 0, 0.1785]], "relaxed_in": "r²SCAN+rVV10", "starting_structure": "a calculated one, made by putting other elements into a structure from the Materials Project or the Crystallography Open Database and relaxing it with the learned potential PET-OMat"}, "values": {"band_gap_eV": 3.25, "gap_type": "indirect", "valence_top_at": "zone-boundary point k = (0.5, 0.5, 0)", "conduction_bottom_at": "Γ", "least_direct_gap_eV": 4.81, "least_direct_gap_at": "zone-boundary point k = (0.5, 0.5, 0.5)", "band_gap_with_spin_orbit_eV": 3.25}, "ground_state": {"method": "r²SCAN+rVV10", "program": "dft", "energy_above_hull_meV_per_atom": 5, "band_gap_eV": 2.22, "magnetic_order": "none"}, "notes_on_the_results": {"notes": ["Spin–orbit coupling doesn't change the gap in r²SCAN on this structure, and so is taken not to change HSE06's.", "The remaining notes are on the crystal's structure and ground state.", "The crystal's strongest bonds, judged by their lengths, formed layers before its relaxation, and now form a three-dimensional network."]}, "run_times": {"this_property": ["HSE06 single point with band energies (7 atoms, 64 k-points, bands at 1 k-point): 6 s on 16 vCPUs (AMD EPYC 9R45).", "r²SCAN single point, 2 runs (7 atoms): 8 s (64 k-points) and 16 s (400 k-points) on 4 vCPUs (Intel Xeon).", "r²SCAN single point with band energies, 2 runs (7 atoms, 64 k-points): 7 s (bands at 6 k-points) and 12 s (bands at 54 k-points) on 4 vCPUs (Intel Xeon).", "r²SCAN+SOC single point with band energies (7 atoms, 64 k-points, with a search for the band edges over many further k-points): 8 s on 16 vCPUs (Intel Xeon).", "Together these used 6.6 vCPU-minutes.", "Of these, the runs added for a study of the band edges with spin–orbit coupling (methods run: r²SCAN, r²SCAN+SOC) used 5.0 vCPU-minutes.", "A calculation may also rest on runs that weren't added for it."]}}